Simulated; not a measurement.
{"formula": "SmTe", "space_group": "Fm-3m", "property": "a lanthanide's 4f levels, the gap with them, and whether a valence holds", "method": {"name": "r²SCAN+U on the 4f shell, starting from the crystal as relaxed in r²SCAN+rVV10", "program": "our DFT code", "settings": {"U": 5, "valence": 3}, "run_in": "r²SCAN+U, with Sm³⁺ and U = 5 eV", "in_general": "The crystal is recalculated, unmoved, with U on the 4f electrons, their spins usually parallel, without spin–orbit coupling or multiplets. Gaps are mostly too narrow: at U = 5 eV, EuO gets 0.3 eV in its measured cell, against 0.9 measured (Steeneken, arXiv:1203.6771), and less if relaxed without U. Trivalent ions' 4f levels lie 1.5 to 2.5 eV too low against anions' states, which widens Ce³⁺'s gaps. Our DFT code or VASP gives the states and their weights on the 4f shell, and our own scripts steer the shell to its valence and read the levels from those weights.", "caveats": ["Our PAW files hold the 4f electrons of Sm in the core, as those of a trivalent ion, so its 4f moments and levels are left out unless a method treats that shell by name. The crystal may really hold Sm²⁺, and values for the trivalent ion would then be far off through no fault of the functionals."]}, "values": {"band_gap_with_the_4f_electrons_by_r²SCAN+U_in_eV": null, "position_of_the_highest_filled_4f_level_by_r²SCAN+U_in_eV": null, "position_of_the_lowest_empty_4f_level_by_r²SCAN+U_in_eV": null, "whether_the_4f_shell_keeps_its_valence_in_r²SCAN+U": false}, "structure": {"cell": {"a": 6.241}, "sites": [["Sm", "4a", 0, 0, 0], ["Te", "4b", 0.5, 0.5, 0.5]], "relaxed_in": "r²SCAN+rVV10", "starting_structure": "a measured one from the Crystallography Open Database"}, "notes_on_the_results": {"notes": ["4f levels: our DFT code calculated the crystal again in r²SCAN+U, with U − J = 5 eV on Sm's 4f electrons, which are in the valence, without spin–orbit coupling and without moving an atom. It started Sm as Sm³⁺, 4f⁵, with all 4f spins parallel.", "The shell doesn't keep that count: it gains electrons. It ends with 5.96 electrons an atom, and no levels or gap are given for this valence. That need not happen in the real crystal, since this method binds 4f electrons too strongly, and does the same in Sm metal, which is trivalent.", "Warning: what follows is for the state that it ended in, and doesn't count as a result. The highest filled 4f level is centred 0.7 eV below the Fermi level, and the lowest empty one 5.1 eV above the Fermi level. Band gap with the 4f electrons: none."]}, "run_times": {"this_calculation": ["Our DFT code, r²SCAN+U ground state, after a search of 4f occupations in PBEsol+U (2 atoms, 6×6×6 k-mesh, spin-polarised): 69 s on 16 vCPUs (AMD EPYC)."]}}